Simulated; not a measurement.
{"series": "Exchange of Cl in InMe2Cl with a co-reactant, in the gas", "what_changes": "the co-reactant", "about": "These values are gathered from the members' own records, and the series may have further members that aren't given here. A pair of members is compared in the methods that have both. The methods disagree on it if two put it in opposite orders, each by more than any stated margin, and it's otherwise too close to tell if one is within that margin. Signs are counted likewise. A percentage is null where the mean size is within the margin. Agreement between methods doesn't show that they're right.", "quantities": [{"quantity": "the reaction's enthalpy at 298 K, in kJ/mol", "methods_and_checks": ["Single points, in Gaussian bases, on PBE0-D3(BJ) structures, with shared vibrational and spin–orbit terms. CCSD(T) is in a triple-zeta basis, with MP2's correction to quadruple zeta. A member may never have been made. The check that follows covers only the members that are marked as within it. On 30 measured exchange enthalpies (nearly all the mean, per ligand, of replacing all of a centre's halides, methyls or hydrides with HF or water), ωB97M-V is off by a mean of 5 kJ/mol (11%), and passes the marks that were set beforehand."], "members": [{"member": "HF, which leaves F on the centre and gives H–Cl", "ωB97M-V": 47.1, "PBE0-D3(BJ)": 52.4, "r²SCAN-D4": 44.0, "ωB97M(2)": 46.7, "CCSD(T)": 50.6}, {"member": "NH3, which leaves NH2 on the centre and gives H–Cl", "ωB97M-V": 117.6, "PBE0-D3(BJ)": 121.5, "r²SCAN-D4": 122.3, "ωB97M(2)": 115.7, "CCSD(T)": 113.8}, {"member": "H2O, which leaves OH on the centre and gives H–Cl", "ωB97M-V": 93.9, "PBE0-D3(BJ)": 98.2, "r²SCAN-D4": 93.0, "ωB97M(2)": 90.7, "CCSD(T)": 91.3}], "agreement": {"margin": 4.0, "all methods": {"on_each_member's_sign": {"agree": 3, "disagree": 0}, "on_each_pair's_order": {"agree": 3, "disagree": 0}}, "PBE0-D3(BJ) against ωB97M-V": {"on_each_member's_sign": {"agree": 3, "disagree": 0}, "on_each_pair's_order": {"agree": 3, "disagree": 0}, "mean_difference": 4.5, "mean_absolute_difference_as_percent_of_the_mean_size": 5.2, "mean_absolute_difference_in_changes_between_members_as_percent_of_their_mean_size": 2.0}, "r²SCAN-D4 against ωB97M-V": {"on_each_member's_sign": {"agree": 3, "disagree": 0}, "on_each_pair's_order": {"agree": 3, "disagree": 0}, "mean_difference": 0.233, "mean_absolute_difference_as_percent_of_the_mean_size": 3.4, "mean_absolute_difference_in_changes_between_members_as_percent_of_their_mean_size": 11.1}, "ωB97M(2) against ωB97M-V": {"on_each_member's_sign": {"agree": 3, "disagree": 0}, "on_each_pair's_order": {"agree": 3, "disagree": 0}, "mean_difference": -1.83, "mean_absolute_difference_as_percent_of_the_mean_size": 2.1, "mean_absolute_difference_in_changes_between_members_as_percent_of_their_mean_size": 4.0}, "CCSD(T) against ωB97M-V": {"on_each_member's_sign": {"agree": 3, "disagree": 0}, "on_each_pair's_order": {"agree": 3, "disagree": 0}, "mean_difference": -0.967, "mean_absolute_difference_as_percent_of_the_mean_size": 3.8, "mean_absolute_difference_in_changes_between_members_as_percent_of_their_mean_size": 10.4}}}]}